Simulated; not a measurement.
{"formula": "Rh2MnSb", "space_group": "I4/mmm", "property": "magnetic ground state among collinear orders", "method": {"name": "r²SCAN", "program": "dft", "known_error": "On metals of V to Ni other than oxides and halides in our tests, it told rightly whether a magnet has a net moment or is an antiferromagnet in 82 of 96, made strong magnets' net moments 14% too large on average, and gave moments to 13 of 22 that have no magnetic order."}, "notes": ["The moments are spins alone, and a site's is that within a sphere whose radius is about 0.4 of its atom's shortest bond.", "The values with spin–orbit coupling rest on a further run, with no atom moved and the spins started along c. All the others leave it out.", "The polarisation is averaged over about 0.1 eV.", "Moments that are too large can reverse the polarisation's sign, as they do in iron.", "In our tests r²SCAN made most magnetic metals' net moments too large, a few by over half. A weak moment can be several times too large, and even a large one may not be real."], "caution": "Some of these results are doubtful; see the notes after them.", "structure": {"cell": {"a": 4.158, "c": 7.078}, "sites": [["Rh", "4d", 0, 0.5, 0.25], ["Mn", "2a", 0, 0, 0], ["Sb", "2b", 0, 0, 0.5]], "relaxed_in": "r²SCAN", "starting_structure": "a calculated one from the Materials Cloud three-dimensional crystals database, as copied in the data set Massive Atomic Diversity"}, "values": {"magnetic_order": "ferromagnetic", "kind_of_order_is_decided_in_this_method": true, "net_moment_μB_per_formula_unit": 4.47, "magnetisation_T": 0.85, "site_moments_μB": {"Rh": 0.25, "Mn": 3.97}, "spin_polarisation_at_fermi_level_percent": 5, "with_spin_orbit": {"sizes_of_spin_moments_μB": {"Rh": 0.25, "Mn": 3.98}, "net_spin_moment_μB_per_formula_unit": 4.47}, "without_it_on_the_same_k_points": {"sizes_of_spin_moments_μB": {"Rh": 0.25, "Mn": 3.98}, "net_spin_moment_μB_per_formula_unit": 4.48}, "list_of_orders": [{"order": "parallel spins", "energy_meV_per_magnetic_atom": 0}, {"order": "spins opposed in none of the Mn–Mn pairs at 4.16 Å, half at 4.60 Å and all at 7.07 Å", "energy_meV_per_magnetic_atom": 15.2}, {"order": "spins opposed in 1/4 of the Mn–Mn pairs at 4.16 Å, 1/4 at 4.60 Å and half at 7.07 Å", "energy_meV_per_magnetic_atom": 57}, {"order": "spins opposed in all of the Mn–Mn pairs at 4.16 Å, half at 4.60 Å and all at 7.07 Å", "energy_meV_per_magnetic_atom": 64}]}, "ground_state": {"method": "r²SCAN", "program": "dft", "energy_above_hull_meV_per_atom": 29}, "notes_on_the_results": {"notes": ["By their coarse meshes of k-points, the list's energies can be several meV off.", "This is the lowest state found from eight collinear starts. The list's distances and energies, per Mn, are from rougher runs with fewer k-points, on the structure relaxed from parallel spins. With the two compared states relaxed and with the full k-points, the best other state lies 16.1 meV per Mn higher. The best other state turns over less often than the simplest orders do, as with two layers up and two down. Against parallel spins, one of the simplest lies at +84 meV per Mn with the full k-points, and any that had only a rougher run may lie lower. The list leaves out further states, from +83 up."]}}